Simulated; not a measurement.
{"formula": "AgCd2GaSe4", "space_group": "Cm", "property": "spin–orbit splittings at the band edges", "method": {"name": "r²SCAN with spin–orbit coupling", "program": "dft", "known_error": "In our tests on 11 semiconductors with no atom heavier than tellurium, r²SCAN's split-off energies were typically 5% under the measured ones (in Carrier and Wei, arXiv:cond-mat/0403409), while its gaps are usually too narrow, and its spin splittings have had only one test against measurement (Sakano et al., arXiv:1205.3005)."}, "notes": ["The bands, and so the gap, were made self-consistent with spin–orbit coupling, with no atom moved.", "The remaining notes are on the crystal's structure and ground state.", "r²SCAN+rVV10 puts Cu's and Ag's filled d levels too high, so such a compound's gap is typically 0.6 to 1.1 eV too narrow, and can close."], "caution": "Some of these results are doubtful; see the notes after them.", "structure": {"cell": {"a": 15.322, "b": 4.169, "c": 7.362, "beta": 115.85}, "sites": [["Ag", "2a", 0, 0, 0], ["Cd", "2a", 0.2301, 0, 0.8917], ["Cd", "2a", 0.7533, 0, 0.4414], ["Ga", "2a", 0.4923, 0, 0.4619], ["Se", "2a", 0.0377, 0, 0.6782], ["Se", "2a", 0.3154, 0, 0.3036], ["Se", "2a", 0.5635, 0, 0.2344], ["Se", "2a", 0.8103, 0, 0.8243]], "relaxed_in": "r²SCAN+rVV10", "starting_structure": "a calculated one from the Materials Project"}, "values": {"r²SCAN_gap_without_the_coupling_eV": 0.15, "r²SCAN_gap_with_the_coupling_eV": 0.13, "valence_top_at": "Γ", "conduction_bottom_at": "Γ", "valence_spin_splitting_meV": 7, "valence_spin_splitting_coefficient_α_eV_Å": 0.9, "conduction_spin_splitting_meV": 7, "conduction_spin_splitting_coefficient_α_eV_Å": 0.88}, "measured": ["Measured on AgCd2GaSe4 (phase not stated): band gap 1.74 eV (77 K, approximate value).", "Measured on AgCd2GaSe4 (phase not stated): band gap 1.7 eV (293 K, approximate value)."], "ground_state": {"method": "r²SCAN+rVV10", "program": "dft", "energy_above_hull_meV_per_atom": 50, "magnetic_order": "none"}, "notes_on_the_results": {"notes": ["r²SCAN's gap with the coupling, 0.13 eV, is well under HSE06's with spin–orbit coupling, 0.64, which can make the spin splittings many times too large.", "Without the coupling, neither edge is a threefold level that lies clear of the other bands, so no split-off energy is given.", "Spins at the valence edge: the band's two branches lie 7.1 meV apart. The edge lies 0.004 Å⁻¹ from Γ, where time reversal makes them meet, and 1.9 meV higher than the band there. Near Γ they part by 2αk, with a linear coefficient α of 0.90 eV Å along [0 1 0], 0.13 along [1 0 2], and next to nothing at right angles to both. The spins keep mostly to one axis, roughly along [1 0 3]. Their component along it makes up 98% of their squared length, with each direction of k weighted by its splitting squared. Rashba's pattern makes up 62% of the spins' squared length, with the same weights.", "Spins at the conduction edge: the band's two branches lie 6.9 meV apart. The edge lies 0.004 Å⁻¹ from Γ, where time reversal makes them meet, and 1.6 meV lower than the band there. Near Γ they part by 2αk, with a linear coefficient α of 0.88 eV Å along [0 1 0], 0.32 roughly along [1 0 1], and next to nothing at right angles to both. The spins mix Rashba's pattern with Dresselhaus's. Their component along any one axis makes up at most 89% of their squared length, with each direction of k weighted by its splitting squared. Rashba's pattern makes up 74% of the spins' squared length, with the same weights.", "The remaining notes are on the crystal's structure and ground state.", "Another structure of this formula, one from Alexandria in space group I-42m, lies 48 meV per atom below the crystal."]}, "run_times": {"this_property": ["r²SCAN single point, 2 runs (8 atoms): 12 s (48 k-points) and 25 s (200 k-points) on 4 vCPUs (AMD EPYC).", "r²SCAN single point with band energies (8 atoms, 120 k-points, bands at 180 k-points): 15 s on 16 vCPUs (AMD EPYC).", "r²SCAN single point with band energies, 2 runs (8 atoms, 120 k-points, bands at 5 k-points): 18 s each on 4 vCPUs (AMD EPYC).", "r²SCAN+SOC single point with band energies (8 atoms, 80 k-points, with a search for the band edges over many further k-points): 44 s on 16 vCPUs (AMD EPYC).", "Together these used 21 vCPU-minutes."]}}